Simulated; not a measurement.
{"material": "amorphous Ho₀.₇Ga₀.₃O₁.₅ on 4H-SiC", "family": "amorphous insulators on GaN and silicon carbide", "design": {"channel": "4H-SiC", "host": "Ho", "guest": "Ga", "share": 0.3, "nitrogen": 0}, "what": "one periodic stack of amorphous Ho₀.₇Ga₀.₃O₁.₅ and 4H-SiC(0001), with two interfaces", "formula": "Ga12Ho28C120H24O72Si120", "method": "Quenched from the melt with the learned potential PET-MAD, and partly relaxed in r²SCAN (our DFT code) with the channel's inner planes held. The barriers use this stack's line-up, HSE06 edges for the channel, and dielectric-dependent PBE0 edges for the vibrating glass. The channel is two mirrored halves, whose backs are capped with hydrogen and face each other across a gap.", "check_against_measurements": {"summary": "Barriers for holes were compared with 18 photoemission values from three groups, mostly of simple oxides on GaN. A change of insulator within one group's values was 0.63 eV off, against 1.03 eV for predicting no change, but among the metal oxides alone it was hardly better than predicting no change. Barriers for electrons failed the same check (1.6 eV off, no better than no change), and oxynitrides, the interface's own dipole and the other properties are unchecked.", "properties": {"barrier for holes": {"bar": "missed, with an error in a change of 0.63 eV, where 0.5 was allowed and predicting no change gives 1.03", "least_change_taken_as_resolved": "0.65 eV"}}, "failed": {"barrier for electrons": "an error in a change of 1.63 eV, against a bar of 0.50 and 1.60 for predicting no change"}}, "known_limit": "Against 12 measured cases on GaN and SiC, ten of this method's conduction edges were within about 0.8 eV, as often high as low. MgO's was about 3 eV too low, and that of an oxide of Al and Ti 1.5 eV too high. So a change in the barrier for electrons between insulators was no better than predicting none. Where our DFT code holds a lanthanide's 4f shell in the core, it uses pslibrary's PAW files with an added f projector. That projector was set by agreement with VASP, so a repeat in VASP isn't wholly independent.", "caveats": ["The learned potential treated Ho as Y. DFT has Ho with its 4f shell in the core, so the edges leave out any 4f levels.", "By our own rule, a cell is partly crystallised if its cations' strongest Bragg peak is over half a perfect crystal's. Glassy ones have 0.15 to 0.4 of it, and some lie between.", "The hybrid's gaps of these glasses can miss those of real films by about 2 eV either way. Silica's is 9.9 eV against a measured 8.9 (Afanas'ev and Stesmans, 2000), and MgO's barriers on GaN are 2.3 eV for holes and 0.1 for electrons, against a measured 1.2 and 2.8 (Supardan and colleagues, 2019)."], "quench_ps": 13.8, "partly_crystallised": false, "strongest_bragg_peak_of_the_cations": 0.26, "barriers_ev": {"electrons": 0.542, "holes": 1.691}, "r2scan_gap_at_one_k_point_ev": 0.013, "largest_force_left_ev_angstrom": 0.092, "structure_from_learned_potential": {"lattice_angstrom": [[9.228, 5.328, 0.0], [-9.228, 5.328, 0.0], [0.0, 0.0, 45.55]], "sites_fractional": [["Si", 0.0029, 0.4976, 0.6013], ["Si", 0.1623, 0.8316, 0.6024], ["Si", 0.9992, 0.0068, 0.6041], ["Si", 0.1705, 0.3351, 0.6025], ["Si", 0.3293, 0.6626, 0.6032], ["Si", 0.34, 0.1674, 0.6012], ["Si", 0.5021, 0.5037, 0.6028], ["Si", 0.6675, 0.8368, 0.6017], ["Si", 0.4994, 0.0016, 0.6038], ["Si", 0.6706, 0.3399, 0.6027], ["Si", 0.8344, 0.6702, 0.6011], ["Si", 0.8295, 0.1683, 0.6014], ["C", 0.1663, 0.6665, 0.5876], ["C", 0.3326, 0.9977, 0.588], ["C", 0.1692, 0.1676, 0.589], ["C", 0.3344, 0.5006, 0.5881], ["C", 0.498, 0.8333, 0.5892], ["C", 0.5031, 0.3377, 0.588], ["C", 0.6675, 0.6692, 0.5875], ["C", 0.834, 0.0031, 0.588], ["C", 0.664, 0.169, 0.5881], ["C", 0.8376, 0.5039, 0.5879], ["C", 0.9992, 0.8393, 0.5887], ["C", 0.0018, 0.3315, 0.5877], ["Si", 0.1668, 0.6668, 0.5467], ["Si", 0.3334, 0.9992, 0.5468], ["Si", 0.1668, 0.1666, 0.5471], ["Si", 0.3335, 0.5001, 0.5468], ["Si", 0.4991, 0.8333, 0.5473], ["Si", 0.5007, 0.3343, 0.5468], ["Si", 0.6665, 0.6669, 0.5465], ["Si", 0.8337, 0.0004, 0.5467], ["Si", 0.6655, 0.1668, 0.5469], ["Si", 0.8341, 0.5006, 0.5466], ["Si", 0.9999, 0.835, 0.5469], ["Si", 0.0005, 0.333, 0.5465], ["C", 0.1667, 0.5, 0.5327], ["C", 0.3333, 0.8333, 0.5327], ["C", 0.1667, 1.0, 0.5327], ["C", 0.3333, 0.3333, 0.5327], ["C", 0.5, 0.6667, 0.5327], ["C", 0.5, 0.1667, 0.5327], ["C", 0.6667, 0.5, 0.5327], ["C", 0.8333, 0.8333, 0.5327], ["C", 0.6667, 1.0, 0.5327], ["C", 0.8333, 0.3333, 0.5327], ["C", 0.0, 0.6667, 0.5327], ["C", 0.0, 0.1667, 0.5327], ["Si", 0.1667, 0.5, 0.4911], ["Si", 0.3333, 0.8333, 0.4911], ["Si", 0.1667, 1.0, 0.4911], ["Si", 0.3333, 0.3333, 0.4911], ["Si", 0.5, 0.6667, 0.4911], ["Si", 0.5, 0.1667, 0.4911], ["Si", 0.6667, 0.5, 0.4911], ["Si", 0.8333, 0.8333, 0.4911], ["Si", 0.6667, 1.0, 0.4911], ["Si", 0.8333, 0.3333, 0.4911], ["Si", 0.0, 0.6667, 0.4911], ["Si", 0.0, 0.1667, 0.4911], ["C", 0.1667, 0.6667, 0.4772], ["C", 0.3333, 0.0, 0.4772], ["C", 0.1667, 0.1667, 0.4772], ["C", 0.3333, 0.5, 0.4772], ["C", 0.5, 0.8333, 0.4772], ["C", 0.5, 0.3333, 0.4772], ["C", 0.6667, 0.6667, 0.4772], ["C", 0.8333, 0.0, 0.4772], ["C", 0.6667, 0.1667, 0.4772], ["C", 0.8333, 0.5, 0.4772], ["C", 0.0, 0.8333, 0.4772], ["C", 0.0, 0.3333, 0.4772], ["Si", 0.1667, 0.6667, 0.4358], ["Si", 0.3333, 0.0, 0.4358], ["Si", 0.1667, 0.1667, 0.4358], ["Si", 0.3333, 0.5, 0.4358], ["Si", 0.5, 0.8333, 0.4358], ["Si", 0.5, 0.3333, 0.4358], ["Si", 0.6667, 0.6667, 0.4358], ["Si", 0.8333, 0.0, 0.4358], ["Si", 0.6667, 0.1667, 0.4358], ["Si", 0.8333, 0.5, 0.4358], ["Si", 0.0, 0.8333, 0.4358], ["Si", 0.0, 0.3333, 0.4358], ["C", 1.0, 0.5, 0.4221], ["C", 0.1667, 0.8333, 0.4221], ["C", 0.0, 0.0, 0.4221], ["C", 0.1667, 0.3333, 0.4221], ["C", 0.3333, 0.6667, 0.4221], ["C", 0.3333, 0.1667, 0.4221], ["C", 0.5, 0.5, 0.4221], ["C", 0.6667, 0.8333, 0.4221], ["C", 0.5, 1.0, 0.4221], ["C", 0.6667, 0.3333, 0.4221], ["C", 0.8333, 0.6667, 0.4221], ["C", 0.8333, 0.1667, 0.4221], ["Si", 1.0, 0.5, 0.3805], ["Si", 0.1667, 0.8333, 0.3805], ["Si", 0.0, 0.0, 0.3805], ["Si", 0.1667, 0.3333, 0.3805], ["Si", 0.3333, 0.6667, 0.3805], ["Si", 0.3333, 0.1667, 0.3805], ["Si", 0.5, 0.5, 0.3805], ["Si", 0.6667, 0.8333, 0.3805], ["Si", 0.5, 1.0, 0.3805], ["Si", 0.6667, 0.3333, 0.3805], ["Si", 0.8333, 0.6667, 0.3805], ["Si", 0.8333, 0.1667, 0.3805], ["C", 0.1667, 0.6667, 0.3667], ["C", 0.3333, 0.0, 0.3667], ["C", 0.1667, 0.1667, 0.3667], ["C", 0.3333, 0.5, 0.3667], ["C", 0.5, 0.8333, 0.3667], ["C", 0.5, 0.3333, 0.3667], ["C", 0.6667, 0.6667, 0.3667], ["C", 0.8333, 0.0, 0.3667], ["C", 0.6667, 0.1667, 0.3667], ["C", 0.8333, 0.5, 0.3667], ["C", 0.0, 0.8333, 0.3667], ["C", 0.0, 0.3333, 0.3667], ["H", 0.1667, 0.6667, 0.3432], ["H", 0.3333, 0.0, 0.3432], ["H", 0.1667, 0.1667, 0.3432], ["H", 0.3333, 0.5, 0.3432], ["H", 0.5, 0.8333, 0.3432], ["H", 0.5, 0.3333, 0.3432], ["H", 0.6667, 0.6667, 0.3432], ["H", 0.8333, 0.0, 0.3432], ["H", 0.6667, 0.1667, 0.3432], ["H", 0.8333, 0.5, 0.3432], ["H", 0.0, 0.8333, 0.3432], ["H", 0.0, 0.3333, 0.3432], ["Si", 0.9982, 0.5053, 1.0], ["Si", 0.1695, 0.8341, 0.9986], ["Si", 0.9993, 0.9999, 0.001], ["Si", 0.161, 0.3327, 0.9991], ["Si", 0.3309, 0.6624, 0.9982], ["Si", 0.3298, 0.1673, 0.9986], ["Si", 0.4992, 0.4973, 0.0003], ["Si", 0.666, 0.8321, 0.0029], ["Si", 0.4985, 0.9982, 0.9976], ["Si", 0.659, 0.3311, 0.9985], ["Si", 0.8324, 0.6678, 0.9983], ["Si", 0.8319, 0.1673, 0.001], ["C", 0.1681, 0.668, 0.0135], ["C", 0.3344, 0.0017, 0.0127], ["C", 0.1641, 0.1674, 0.0135], ["C", 0.3306, 0.4974, 0.0133], ["C", 0.4968, 0.8319, 0.0133], ["C", 0.4957, 0.3306, 0.0143], ["C", 0.6663, 0.6652, 0.0142], ["C", 0.8335, 0.0014, 0.015], ["C", 0.6638, 0.1654, 0.0127], ["C", 0.8281, 0.4997, 0.0131], ["C", 0.0003, 0.8328, 0.0132], ["C", 0.9971, 0.3351, 0.0139], ["Si", 0.1674, 0.6672, 0.0548], ["Si", 0.3339, 0.0005, 0.0544], ["Si", 0.1668, 0.1671, 0.055], ["Si", 0.3326, 0.4995, 0.0548], ["Si", 0.4985, 0.8331, 0.0549], ["Si", 0.4992, 0.3325, 0.0551], ["Si", 0.6668, 0.6658, 0.0554], ["Si", 0.8338, 0.0006, 0.0559], ["Si", 0.6656, 0.1664, 0.0546], ["Si", 0.832, 0.5, 0.0546], ["Si", 0.0001, 0.8328, 0.0548], ["Si", 0.9997, 0.3339, 0.0551], ["C", 0.1667, 0.5, 0.069], ["C", 0.3333, 0.8333, 0.069], ["C", 0.1667, 1.0, 0.069], ["C", 0.3333, 0.3333, 0.069], ["C", 0.5, 0.6667, 0.069], ["C", 0.5, 0.1667, 0.069], ["C", 0.6667, 0.5, 0.069], ["C", 0.8333, 0.8333, 0.069], ["C", 0.6667, 1.0, 0.069], ["C", 0.8333, 0.3333, 0.069], ["C", 0.0, 0.6667, 0.069], ["C", 0.0, 0.1667, 0.069], ["Si", 0.1667, 0.5, 0.1106], ["Si", 0.3333, 0.8333, 0.1106], ["Si", 0.1667, 1.0, 0.1106], ["Si", 0.3333, 0.3333, 0.1106], ["Si", 0.5, 0.6667, 0.1106], ["Si", 0.5, 0.1667, 0.1106], ["Si", 0.6667, 0.5, 0.1106], ["Si", 0.8333, 0.8333, 0.1106], ["Si", 0.6667, 1.0, 0.1106], ["Si", 0.8333, 0.3333, 0.1106], ["Si", 0.0, 0.6667, 0.1106], ["Si", 0.0, 0.1667, 0.1106], ["C", 0.1667, 0.6667, 0.1244], ["C", 0.3333, 0.0, 0.1244], ["C", 0.1667, 0.1667, 0.1244], ["C", 0.3333, 0.5, 0.1244], ["C", 0.5, 0.8333, 0.1244], ["C", 0.5, 0.3333, 0.1244], ["C", 0.6667, 0.6667, 0.1244], ["C", 0.8333, 0.0, 0.1244], ["C", 0.6667, 0.1667, 0.1244], ["C", 0.8333, 0.5, 0.1244], ["C", 0.0, 0.8333, 0.1244], ["C", 0.0, 0.3333, 0.1244], ["Si", 0.1667, 0.6667, 0.1658], ["Si", 0.3333, 0.0, 0.1658], ["Si", 0.1667, 0.1667, 0.1658], ["Si", 0.3333, 0.5, 0.1658], ["Si", 0.5, 0.8333, 0.1658], ["Si", 0.5, 0.3333, 0.1658], ["Si", 0.6667, 0.6667, 0.1658], ["Si", 0.8333, 0.0, 0.1658], ["Si", 0.6667, 0.1667, 0.1658], ["Si", 0.8333, 0.5, 0.1658], ["Si", 0.0, 0.8333, 0.1658], ["Si", 0.0, 0.3333, 0.1658], ["C", 1.0, 0.5, 0.1795], ["C", 0.1667, 0.8333, 0.1795], ["C", 0.0, 0.0, 0.1795], ["C", 0.1667, 0.3333, 0.1795], ["C", 0.3333, 0.6667, 0.1795], ["C", 0.3333, 0.1667, 0.1795], ["C", 0.5, 0.5, 0.1795], ["C", 0.6667, 0.8333, 0.1795], ["C", 0.5, 1.0, 0.1795], ["C", 0.6667, 0.3333, 0.1795], ["C", 0.8333, 0.6667, 0.1795], ["C", 0.8333, 0.1667, 0.1795], ["Si", 1.0, 0.5, 0.2211], ["Si", 0.1667, 0.8333, 0.2211], ["Si", 0.0, 0.0, 0.2211], ["Si", 0.1667, 0.3333, 0.2211], ["Si", 0.3333, 0.6667, 0.2211], ["Si", 0.3333, 0.1667, 0.2211], ["Si", 0.5, 0.5, 0.2211], ["Si", 0.6667, 0.8333, 0.2211], ["Si", 0.5, 1.0, 0.2211], ["Si", 0.6667, 0.3333, 0.2211], ["Si", 0.8333, 0.6667, 0.2211], ["Si", 0.8333, 0.1667, 0.2211], ["C", 0.1667, 0.6667, 0.235], ["C", 0.3333, 0.0, 0.235], ["C", 0.1667, 0.1667, 0.235], ["C", 0.3333, 0.5, 0.235], ["C", 0.5, 0.8333, 0.235], ["C", 0.5, 0.3333, 0.235], ["C", 0.6667, 0.6667, 0.235], ["C", 0.8333, 0.0, 0.235], ["C", 0.6667, 0.1667, 0.235], ["C", 0.8333, 0.5, 0.235], ["C", 0.0, 0.8333, 0.235], ["C", 0.0, 0.3333, 0.235], ["H", 0.1667, 0.6667, 0.2584], ["H", 0.3333, 0.0, 0.2584], ["H", 0.1667, 0.1667, 0.2584], ["H", 0.3333, 0.5, 0.2584], ["H", 0.5, 0.8333, 0.2584], ["H", 0.5, 0.3333, 0.2584], ["H", 0.6667, 0.6667, 0.2584], ["H", 0.8333, 0.0, 0.2584], ["H", 0.6667, 0.1667, 0.2584], ["H", 0.8333, 0.5, 0.2584], ["H", 0.0, 0.8333, 0.2584], ["H", 0.0, 0.3333, 0.2584], ["O", 0.8137, 0.1645, 0.6366], ["O", 0.6457, 0.8491, 0.7461], ["O", 0.7015, 0.676, 0.6934], ["O", 0.0044, 0.4801, 0.6369], ["O", 0.9885, 0.9967, 0.9645], ["O", 0.4246, 0.6944, 0.836], ["Ho", 0.8955, 0.5475, 0.668], ["Ho", 0.0301, 0.8528, 0.9328], ["O", 0.3156, 0.3311, 0.7486], ["O", 0.7798, 0.9833, 0.693], ["O", 0.0067, 0.2681, 0.6866], ["O", 0.8337, 0.6753, 0.9621], ["Ga", 0.1502, 0.9917, 0.8723], ["O", 0.6095, 0.0794, 0.7262], ["O", 0.9984, 0.5163, 0.965], ["O", 0.003, 0.2339, 0.7518], ["O", 0.0053, 0.1488, 0.8456], ["Ho", 0.3337, 0.4205, 0.9322], ["O", 0.3898, 0.4051, 0.8146], ["Ho", 0.5784, 0.7009, 0.8712], ["Ho", 0.4855, 0.4981, 0.7119], ["O", 0.4348, 0.3074, 0.6905], ["O", 0.2818, 0.8209, 0.7553], ["Ga", 0.8835, 0.0381, 0.8798], ["Ho", 0.2209, 0.9787, 0.7342], ["Ho", 0.8027, 0.3151, 0.8067], ["O", 0.8515, 0.3773, 0.854], ["Ho", 0.5487, 0.2029, 0.6728], ["O", 0.6784, 0.8403, 0.6374], ["O", 0.2423, 0.9458, 0.903], ["Ga", 0.6014, 0.9142, 0.711], ["O", 0.5058, 0.4932, 0.9649], ["O", 0.3094, 0.6453, 0.6387], ["O", 0.9399, 0.5935, 0.8052], ["O", 0.7505, 0.9299, 0.9127], ["O", 0.0143, 0.8579, 0.8456], ["O", 0.7584, 0.3696, 0.695], ["O", 0.5569, 0.1418, 0.8762], ["O", 0.67, 0.5572, 0.8668], ["Ho", 0.4371, 0.1253, 0.9297], ["Ho", 0.1728, 0.6497, 0.807], ["Ga", 0.7463, 0.2591, 0.8845], ["O", 0.7249, 0.3443, 0.7639], ["O", 0.6371, 0.3226, 0.9632], ["Ho", 0.1707, 0.3067, 0.7878], ["O", 0.8496, 0.8158, 0.7753], ["Ga", 0.4454, 0.5996, 0.804], ["O", 0.888, 0.2084, 0.8936], ["O", 0.8276, 0.6704, 0.6374], ["O", 0.6839, 0.3563, 0.638], ["O", 0.1242, 0.6217, 0.855], ["Ho", 0.9009, 0.6167, 0.8553], ["Ho", 0.0585, 0.3719, 0.8597], ["O", 0.3204, 0.1687, 0.9629], ["Ho", 0.5164, 0.3446, 0.7772], ["Ho", 0.8405, 0.289, 0.7286], ["O", 0.0319, 0.0194, 0.8983], ["Ga", 0.1476, 0.4625, 0.6649], ["O", 0.0541, 0.3973, 0.8123], ["O", 0.3905, 0.1067, 0.774], ["O", 0.3393, 0.6562, 0.9625], ["O", 0.1301, 0.0681, 0.793], ["O", 0.003, 0.7865, 0.7276], ["Ho", 0.2229, 0.1752, 0.6688], ["O", 0.179, 0.3371, 0.6389], ["Ga", 0.2718, 0.0365, 0.8089], ["O", 0.5183, 0.6171, 0.9147], ["Ho", 0.9214, 0.9526, 0.8171], ["O", 0.6796, 0.8425, 0.9673], ["Ho", 0.227, 0.6218, 0.7311], ["O", 0.6387, 0.5548, 0.7515], ["O", 0.3273, 0.8981, 0.8165], ["O", 0.9768, 0.6795, 0.9016], ["Ho", 0.5069, 0.9824, 0.7698], ["O", 0.2908, 0.5667, 0.7783], ["Ga", 0.8322, 0.9975, 0.948], ["O", 0.3588, 0.1687, 0.6365], ["O", 0.4407, 0.8197, 0.8901], ["O", 0.2934, 0.1166, 0.8467], ["O", 0.167, 0.4712, 0.905], ["O", 0.4929, 0.0014, 0.6398], ["Ho", 0.3089, 0.8232, 0.6665], ["O", 0.2586, 0.4493, 0.7015], ["Ho", 0.495, 0.3237, 0.8564], ["Ho", 0.5157, 0.9495, 0.8462], ["O", 0.4551, 0.3221, 0.9084], ["O", 0.7364, 0.9114, 0.8529], ["O", 0.8375, 0.1595, 0.9643], ["O", 0.1478, 0.3328, 0.9633], ["O", 0.655, 0.0688, 0.8075], ["Ho", 0.9702, 0.3578, 0.9353], ["O", 0.3217, 0.0095, 0.6922], ["O", 0.1208, 0.6037, 0.6862], ["O", 0.5142, 0.5217, 0.6384], ["O", 0.4999, 0.9929, 0.9612], ["O", 0.0012, 0.0311, 0.6409], ["Ho", 0.8643, 0.8786, 0.7235], ["O", 0.1747, 0.8401, 0.9632], ["O", 0.6096, 0.3281, 0.8186], ["O", 0.1459, 0.8182, 0.6374], ["O", 0.4273, 0.7661, 0.7011], ["Ga", 0.6485, 0.7162, 0.7735], ["Ho", 0.2001, 0.7022, 0.8972], ["Ho", 0.8785, 0.6049, 0.7596], ["O", 0.0962, 0.0809, 0.7118], ["Ga", 0.1367, 0.2696, 0.7225], ["O", 0.0054, 0.5092, 0.7454], ["Ho", 0.6791, 0.5006, 0.9307], ["Ga", 0.8916, 0.102, 0.6632], ["O", 0.7812, 0.3759, 0.9154], ["Ho", 0.5152, 0.8077, 0.9345], ["Ga", 0.6716, 0.6831, 0.6544]]}, "structure_after_r2scan": {"lattice_angstrom": [[9.228, 5.328, 0.0], [-9.228, 5.328, 0.0], [0.0, 0.0, 45.55]], "sites_fractional": [["Si", 0.0027, 0.4986, 0.6018], ["Si", 0.1672, 0.8385, 0.6034], ["Si", 0.9998, 0.006, 0.604], ["Si", 0.1693, 0.3362, 0.6034], ["Si", 0.3331, 0.6644, 0.6026], ["Si", 0.3426, 0.171, 0.6018], ["Si", 0.5028, 0.5037, 0.6031], ["Si", 0.6688, 0.8359, 0.6022], ["Si", 0.5002, 0.0009, 0.6043], ["Si", 0.6719, 0.3404, 0.603], ["Si", 0.8358, 0.6694, 0.6018], ["Si", 0.8313, 0.1683, 0.6023], ["C", 0.1666, 0.6689, 0.5885], ["C", 0.3342, 0.9995, 0.588], ["C", 0.1692, 0.1677, 0.5893], ["C", 0.3341, 0.4989, 0.588], ["C", 0.4999, 0.8337, 0.5889], ["C", 0.504, 0.3379, 0.5879], ["C", 0.6681, 0.6681, 0.5877], ["C", 0.8339, 0.0022, 0.5882], ["C", 0.6643, 0.1681, 0.5887], ["C", 0.8369, 0.5031, 0.5879], ["C", 0.0001, 0.8379, 0.589], ["C", 0.0004, 0.3315, 0.5878], ["Si", 0.1672, 0.6679, 0.5471], ["Si", 0.3341, 0.0, 0.5469], ["Si", 0.1673, 0.1672, 0.5473], ["Si", 0.3339, 0.5, 0.5469], ["Si", 0.5003, 0.8341, 0.5472], ["Si", 0.5014, 0.3349, 0.5468], ["Si", 0.6671, 0.6671, 0.5467], ["Si", 0.8342, 0.0008, 0.5468], ["Si", 0.6661, 0.1671, 0.5472], ["Si", 0.8343, 0.5008, 0.5467], ["Si", 0.0006, 0.835, 0.5471], ["Si", 0.0006, 0.3333, 0.5467], ["C", 0.1667, 0.5, 0.5327], ["C", 0.3333, 0.8333, 0.5327], ["C", 0.1667, 1.0, 0.5327], ["C", 0.3333, 0.3333, 0.5327], ["C", 0.5, 0.6667, 0.5327], ["C", 0.5, 0.1667, 0.5327], ["C", 0.6667, 0.5, 0.5327], ["C", 0.8333, 0.8333, 0.5327], ["C", 0.6667, 1.0, 0.5327], ["C", 0.8333, 0.3333, 0.5327], ["C", 0.0, 0.6667, 0.5327], ["C", 0.0, 0.1667, 0.5327], ["Si", 0.1667, 0.5, 0.4911], ["Si", 0.3333, 0.8333, 0.4911], ["Si", 0.1667, 1.0, 0.4911], ["Si", 0.3333, 0.3333, 0.4911], ["Si", 0.5, 0.6667, 0.4911], ["Si", 0.5, 0.1667, 0.4911], ["Si", 0.6667, 0.5, 0.4911], ["Si", 0.8333, 0.8333, 0.4911], ["Si", 0.6667, 1.0, 0.4911], ["Si", 0.8333, 0.3333, 0.4911], ["Si", 0.0, 0.6667, 0.4911], ["Si", 0.0, 0.1667, 0.4911], ["C", 0.1667, 0.6667, 0.4772], ["C", 0.3333, 0.0, 0.4772], ["C", 0.1667, 0.1667, 0.4772], ["C", 0.3333, 0.5, 0.4772], ["C", 0.5, 0.8333, 0.4772], ["C", 0.5, 0.3333, 0.4772], ["C", 0.6667, 0.6667, 0.4772], ["C", 0.8333, 0.0, 0.4772], ["C", 0.6667, 0.1667, 0.4772], ["C", 0.8333, 0.5, 0.4772], ["C", 0.0, 0.8333, 0.4772], ["C", 0.0, 0.3333, 0.4772], ["Si", 0.1667, 0.6667, 0.4358], ["Si", 0.3333, 0.0, 0.4358], ["Si", 0.1667, 0.1667, 0.4358], ["Si", 0.3333, 0.5, 0.4358], ["Si", 0.5, 0.8333, 0.4358], ["Si", 0.5, 0.3333, 0.4358], ["Si", 0.6667, 0.6667, 0.4358], ["Si", 0.8333, 0.0, 0.4358], ["Si", 0.6667, 0.1667, 0.4358], ["Si", 0.8333, 0.5, 0.4358], ["Si", 0.0, 0.8333, 0.4358], ["Si", 0.0, 0.3333, 0.4358], ["C", 1.0, 0.5, 0.4221], ["C", 0.1667, 0.8333, 0.4221], ["C", 0.0, 0.0, 0.4221], ["C", 0.1667, 0.3333, 0.4221], ["C", 0.3333, 0.6667, 0.4221], ["C", 0.3333, 0.1667, 0.4221], ["C", 0.5, 0.5, 0.4221], ["C", 0.6667, 0.8333, 0.4221], ["C", 0.5, 1.0, 0.4221], ["C", 0.6667, 0.3333, 0.4221], ["C", 0.8333, 0.6667, 0.4221], ["C", 0.8333, 0.1667, 0.4221], ["Si", 1.0, 0.5, 0.3805], ["Si", 0.1667, 0.8333, 0.3805], ["Si", 0.0, 0.0, 0.3805], ["Si", 0.1667, 0.3333, 0.3805], ["Si", 0.3333, 0.6667, 0.3805], ["Si", 0.3333, 0.1667, 0.3805], ["Si", 0.5, 0.5, 0.3805], ["Si", 0.6667, 0.8333, 0.3805], ["Si", 0.5, 1.0, 0.3805], ["Si", 0.6667, 0.3333, 0.3805], ["Si", 0.8333, 0.6667, 0.3805], ["Si", 0.8333, 0.1667, 0.3805], ["C", 0.1667, 0.6667, 0.3667], ["C", 0.3333, 0.0, 0.3667], ["C", 0.1667, 0.1667, 0.3667], ["C", 0.3333, 0.5, 0.3667], ["C", 0.5, 0.8333, 0.3667], ["C", 0.5, 0.3333, 0.3667], ["C", 0.6667, 0.6667, 0.3667], ["C", 0.8333, 0.0, 0.3667], ["C", 0.6667, 0.1667, 0.3667], ["C", 0.8333, 0.5, 0.3667], ["C", 0.0, 0.8333, 0.3667], ["C", 0.0, 0.3333, 0.3667], ["H", 0.1667, 0.6667, 0.3432], ["H", 0.3333, 0.0, 0.3432], ["H", 0.1667, 0.1667, 0.3432], ["H", 0.3333, 0.5, 0.3432], ["H", 0.5, 0.8333, 0.3432], ["H", 0.5, 0.3333, 0.3432], ["H", 0.6667, 0.6667, 0.3432], ["H", 0.8333, 0.0, 0.3432], ["H", 0.6667, 0.1667, 0.3432], ["H", 0.8333, 0.5, 0.3432], ["H", 0.0, 0.8333, 0.3432], ["H", 0.0, 0.3333, 0.3432], ["Si", 0.9985, 0.503, 0.9993], ["Si", 0.1698, 0.8335, 0.9983], ["Si", 0.9994, 0.9974, 0.0002], ["Si", 0.1624, 0.3317, 0.9987], ["Si", 0.332, 0.6619, 0.9978], ["Si", 0.3307, 0.1663, 0.9983], ["Si", 0.5, 0.4962, 0.9998], ["Si", 0.666, 0.8309, 0.0024], ["Si", 0.4993, 0.9967, 0.9971], ["Si", 0.6603, 0.3294, 0.9984], ["Si", 0.8324, 0.6654, 0.9977], ["Si", 0.8328, 0.1651, 0.0003], ["C", 0.1674, 0.6659, 0.0131], ["C", 0.3345, 0.9999, 0.0126], ["C", 0.1638, 0.165, 0.0131], ["C", 0.331, 0.496, 0.0131], ["C", 0.4968, 0.8302, 0.0132], ["C", 0.4957, 0.329, 0.0142], ["C", 0.666, 0.6635, 0.0138], ["C", 0.8336, 0.9992, 0.0146], ["C", 0.6645, 0.1634, 0.0125], ["C", 0.8282, 0.4975, 0.0129], ["C", 0.9995, 0.8304, 0.0129], ["C", 0.9973, 0.333, 0.0135], ["Si", 0.1676, 0.6672, 0.0545], ["Si", 0.3343, 0.0006, 0.0543], ["Si", 0.1669, 0.1669, 0.0547], ["Si", 0.3331, 0.4996, 0.0546], ["Si", 0.4989, 0.8331, 0.0547], ["Si", 0.4995, 0.3326, 0.055], ["Si", 0.6671, 0.6658, 0.0551], ["Si", 0.8342, 0.0006, 0.0555], ["Si", 0.6662, 0.1664, 0.0544], ["Si", 0.8324, 0.5, 0.0544], ["Si", 0.0002, 0.8327, 0.0546], ["Si", 0.9999, 0.3338, 0.0549], ["C", 0.1667, 0.5, 0.069], ["C", 0.3333, 0.8333, 0.069], ["C", 0.1667, 1.0, 0.069], ["C", 0.3333, 0.3333, 0.069], ["C", 0.5, 0.6667, 0.069], ["C", 0.5, 0.1667, 0.069], ["C", 0.6667, 0.5, 0.069], ["C", 0.8333, 0.8333, 0.069], ["C", 0.6667, 1.0, 0.069], ["C", 0.8333, 0.3333, 0.069], ["C", 0.0, 0.6667, 0.069], ["C", 0.0, 0.1667, 0.069], ["Si", 0.1667, 0.5, 0.1106], ["Si", 0.3333, 0.8333, 0.1106], ["Si", 0.1667, 1.0, 0.1106], ["Si", 0.3333, 0.3333, 0.1106], ["Si", 0.5, 0.6667, 0.1106], ["Si", 0.5, 0.1667, 0.1106], ["Si", 0.6667, 0.5, 0.1106], ["Si", 0.8333, 0.8333, 0.1106], ["Si", 0.6667, 1.0, 0.1106], ["Si", 0.8333, 0.3333, 0.1106], ["Si", 0.0, 0.6667, 0.1106], ["Si", 0.0, 0.1667, 0.1106], ["C", 0.1667, 0.6667, 0.1244], ["C", 0.3333, 0.0, 0.1244], ["C", 0.1667, 0.1667, 0.1244], ["C", 0.3333, 0.5, 0.1244], ["C", 0.5, 0.8333, 0.1244], ["C", 0.5, 0.3333, 0.1244], ["C", 0.6667, 0.6667, 0.1244], ["C", 0.8333, 0.0, 0.1244], ["C", 0.6667, 0.1667, 0.1244], ["C", 0.8333, 0.5, 0.1244], ["C", 0.0, 0.8333, 0.1244], ["C", 0.0, 0.3333, 0.1244], ["Si", 0.1667, 0.6667, 0.1658], ["Si", 0.3333, 0.0, 0.1658], ["Si", 0.1667, 0.1667, 0.1658], ["Si", 0.3333, 0.5, 0.1658], ["Si", 0.5, 0.8333, 0.1658], ["Si", 0.5, 0.3333, 0.1658], ["Si", 0.6667, 0.6667, 0.1658], ["Si", 0.8333, 0.0, 0.1658], ["Si", 0.6667, 0.1667, 0.1658], ["Si", 0.8333, 0.5, 0.1658], ["Si", 0.0, 0.8333, 0.1658], ["Si", 0.0, 0.3333, 0.1658], ["C", 1.0, 0.5, 0.1795], ["C", 0.1667, 0.8333, 0.1795], ["C", 0.0, 0.0, 0.1795], ["C", 0.1667, 0.3333, 0.1795], ["C", 0.3333, 0.6667, 0.1795], ["C", 0.3333, 0.1667, 0.1795], ["C", 0.5, 0.5, 0.1795], ["C", 0.6667, 0.8333, 0.1795], ["C", 0.5, 1.0, 0.1795], ["C", 0.6667, 0.3333, 0.1795], ["C", 0.8333, 0.6667, 0.1795], ["C", 0.8333, 0.1667, 0.1795], ["Si", 1.0, 0.5, 0.2211], ["Si", 0.1667, 0.8333, 0.2211], ["Si", 0.0, 0.0, 0.2211], ["Si", 0.1667, 0.3333, 0.2211], ["Si", 0.3333, 0.6667, 0.2211], ["Si", 0.3333, 0.1667, 0.2211], ["Si", 0.5, 0.5, 0.2211], ["Si", 0.6667, 0.8333, 0.2211], ["Si", 0.5, 1.0, 0.2211], ["Si", 0.6667, 0.3333, 0.2211], ["Si", 0.8333, 0.6667, 0.2211], ["Si", 0.8333, 0.1667, 0.2211], ["C", 0.1667, 0.6667, 0.235], ["C", 0.3333, 0.0, 0.235], ["C", 0.1667, 0.1667, 0.235], ["C", 0.3333, 0.5, 0.235], ["C", 0.5, 0.8333, 0.235], ["C", 0.5, 0.3333, 0.235], ["C", 0.6667, 0.6667, 0.235], ["C", 0.8333, 0.0, 0.235], ["C", 0.6667, 0.1667, 0.235], ["C", 0.8333, 0.5, 0.235], ["C", 0.0, 0.8333, 0.235], ["C", 0.0, 0.3333, 0.235], ["H", 0.1667, 0.6667, 0.2584], ["H", 0.3333, 0.0, 0.2584], ["H", 0.1667, 0.1667, 0.2584], ["H", 0.3333, 0.5, 0.2584], ["H", 0.5, 0.8333, 0.2584], ["H", 0.5, 0.3333, 0.2584], ["H", 0.6667, 0.6667, 0.2584], ["H", 0.8333, 0.0, 0.2584], ["H", 0.6667, 0.1667, 0.2584], ["H", 0.8333, 0.5, 0.2584], ["H", 0.0, 0.8333, 0.2584], ["H", 0.0, 0.3333, 0.2584], ["O", 0.8152, 0.1582, 0.6375], ["O", 0.6464, 0.8373, 0.7467], ["O", 0.6969, 0.6549, 0.6937], ["O", 0.0001, 0.4835, 0.6371], ["O", 0.9876, 0.9889, 0.9636], ["O", 0.4274, 0.676, 0.8357], ["Ho", 0.8889, 0.5353, 0.6692], ["Ho", 0.0255, 0.8371, 0.9323], ["O", 0.3141, 0.3075, 0.7482], ["O", 0.7817, 0.965, 0.6928], ["O", 0.9952, 0.256, 0.6886], ["O", 0.8323, 0.6677, 0.9615], ["Ga", 0.1501, 0.975, 0.872], ["O", 0.6134, 0.0669, 0.7264], ["O", 0.9963, 0.5087, 0.9642], ["O", 0.0077, 0.2218, 0.751], ["O", 0.0053, 0.1325, 0.8446], ["Ho", 0.3357, 0.4088, 0.9317], ["O", 0.3873, 0.3845, 0.8134], ["Ho", 0.5796, 0.6868, 0.8707], ["Ho", 0.4739, 0.4592, 0.7106], ["O", 0.4172, 0.2622, 0.6917], ["O", 0.28, 0.8035, 0.7565], ["Ga", 0.8831, 0.0233, 0.8792], ["Ho", 0.2122, 0.9562, 0.7381], ["Ho", 0.8008, 0.2988, 0.8068], ["O", 0.8523, 0.3617, 0.8538], ["Ho", 0.555, 0.1958, 0.6718], ["O", 0.6784, 0.8341, 0.6378], ["O", 0.2414, 0.9318, 0.9031], ["Ga", 0.6045, 0.9017, 0.7112], ["O", 0.5058, 0.4888, 0.9644], ["O", 0.3208, 0.6492, 0.6376], ["O", 0.9404, 0.5771, 0.8052], ["O", 0.7494, 0.9178, 0.9122], ["O", 0.0155, 0.8397, 0.8452], ["O", 0.7564, 0.3533, 0.695], ["O", 0.5582, 0.1295, 0.8749], ["O", 0.6704, 0.5427, 0.8668], ["Ho", 0.4273, 0.1092, 0.93], ["Ho", 0.1696, 0.6304, 0.8068], ["Ga", 0.7466, 0.2439, 0.8847], ["O", 0.726, 0.3305, 0.764], ["O", 0.6381, 0.3187, 0.9632], ["Ho", 0.1687, 0.289, 0.7872], ["O", 0.8425, 0.7947, 0.7757], ["Ga", 0.4411, 0.5787, 0.8034], ["O", 0.8909, 0.1956, 0.8934], ["O", 0.8312, 0.6667, 0.6381], ["O", 0.685, 0.3548, 0.6385], ["O", 0.123, 0.6037, 0.8544], ["Ho", 0.9, 0.5987, 0.8552], ["Ho", 0.0564, 0.3559, 0.8593], ["O", 0.3227, 0.1678, 0.9626], ["Ho", 0.5146, 0.3268, 0.7773], ["Ho", 0.843, 0.2759, 0.7289], ["O", 0.0297, 0.0012, 0.8977], ["Ga", 0.1371, 0.4364, 0.6683], ["O", 0.0529, 0.3806, 0.812], ["O", 0.3927, 0.0895, 0.7743], ["O", 0.3401, 0.6555, 0.9622], ["O", 0.1295, 0.0446, 0.7919], ["O", 0.9979, 0.7677, 0.7291], ["Ho", 0.203, 0.0628, 0.6688], ["O", 0.1663, 0.3334, 0.639], ["Ga", 0.2728, 0.0181, 0.8093], ["O", 0.5131, 0.6068, 0.914], ["Ho", 0.9238, 0.9335, 0.817], ["O", 0.6776, 0.84, 0.9668], ["Ho", 0.2272, 0.6063, 0.732], ["O", 0.6323, 0.5339, 0.7505], ["O", 0.3274, 0.8794, 0.8171], ["O", 0.9803, 0.6664, 0.9009], ["Ho", 0.5085, 0.9674, 0.7694], ["O", 0.285, 0.5446, 0.7777], ["Ga", 0.8317, 0.9914, 0.9473], ["O", 0.3647, 0.1727, 0.6367], ["O", 0.4408, 0.809, 0.8892], ["O", 0.2951, 0.1017, 0.8467], ["O", 0.1667, 0.4596, 0.9044], ["O", 0.4906, 0.9951, 0.6403], ["Ho", 0.3122, 0.8005, 0.6673], ["O", 0.2564, 0.4353, 0.703], ["Ho", 0.4983, 0.3079, 0.8565], ["Ho", 0.5153, 0.9337, 0.8458], ["O", 0.4572, 0.3109, 0.9085], ["O", 0.7374, 0.8955, 0.8522], ["O", 0.8401, 0.156, 0.9635], ["O", 0.1509, 0.3314, 0.9629], ["O", 0.6517, 0.0564, 0.8072], ["Ho", 0.9739, 0.3517, 0.9348], ["O", 0.3018, 0.9674, 0.6948], ["O", 0.1213, 0.5897, 0.6861], ["O", 0.5149, 0.5169, 0.6387], ["O", 0.4999, 0.9891, 0.9608], ["O", 0.9991, 0.0196, 0.6409], ["Ho", 0.8566, 0.8547, 0.724], ["O", 0.1754, 0.8409, 0.9629], ["O", 0.6138, 0.3198, 0.8184], ["O", 0.1652, 0.8507, 0.6393], ["O", 0.4278, 0.7553, 0.702], ["Ga", 0.6422, 0.6952, 0.7724], ["Ho", 0.2007, 0.6874, 0.896], ["Ho", 0.8726, 0.5836, 0.7603], ["O", 0.0877, 0.0541, 0.7114], ["Ga", 0.138, 0.2468, 0.7213], ["O", 0.004, 0.4961, 0.7445], ["Ho", 0.6786, 0.4858, 0.9307], ["Ga", 0.8945, 0.0932, 0.6639], ["O", 0.783, 0.365, 0.9149], ["Ho", 0.5144, 0.7974, 0.9335], ["Ga", 0.6717, 0.6771, 0.6551]]}, "definitions": "The barrier for holes is the channel's valence edge less the insulator's, and that for electrons is the insulator's conduction edge less the channel's. By our own rule, the glass's valence edge passes over one filled level for every 20 anions, which in oxides usually puts it 0.2 to 0.7 eV under the highest, and with nitrogen can put it further. Its conduction edge passes over up to as many empty levels that are spread over fewer than ten atoms.", "run_times": ["r²SCAN and HSE06 on the channel's crystal in our DFT code (8 atoms): 8 s on 16 vCPUs (Intel Xeon).", "melt, quench and vibrations of the glass with PET-MAD, 6 runs (100 atoms): 2,254 to 2,942 s each on 4 vCPUs (AMD EPYC).", "r²SCAN relaxation of the glass in our DFT code, 6 runs (100 atoms): 134 to 312 s each on 16 vCPUs (AMD EPYC, Intel Xeon).", "levels of the glass in our DFT code, once with HSE06 and twice with dielectric-dependent PBE0, 6 runs (100 atoms): 242 to 301 s each on 16 vCPUs (AMD EPYC).", "melt and quench of the insulator on the channel with PET-MAD, 10 runs (280 atoms): 813 to 2,110 s each on 16 vCPUs (AMD EPYC, Intel Xeon).", "r²SCAN relaxation of the stack in our DFT code, 10 runs (376 atoms): 216 to 503 s each on 16 vCPUs (AMD EPYC, Intel Xeon)."]}